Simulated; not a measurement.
{"property": "core-level binding energies and their shifts (XPS)", "surface": "amorphous SiO₂ with 4.1 OH per nm²", "species": "What this step leaves on the surface.", "step": "Later ligand exchange, on amorphous SiO₂ with 4.1 OH per nm²: first Zr(NMe₂)₄ binds at O–H and loses NMe₂ as HNMe₂; and in this step the grafted group loses NMe₂ as HNMe₂ to another O–H", "equation": "O–H* + O–Zr(NMe₂)₃* → (O)₂Zr(NMe₂)₂* + HNMe₂", "notation": "A star marks what is bound to the surface. The atoms before a grafted atom count the surface's hydrogens that its ligands have taken, and it may be bonded to more. NMe₂ is dimethylamido.", "molecules": ["Zr(NMe₂)₄, tetrakis(dimethylamido)zirconium (TDMAZ)", "HNMe₂, dimethylamine"], "series": ["Core levels after a step on several surfaces: first Zr(NMe₂)₄ binds at X–H and loses NMe₂ as HNMe₂; and in this step the grafted group loses NMe₂ as HNMe₂ to another X–H, changing the surface", "Core levels after a step on amorphous SiO₂ with 4.1 OH per nm²: first M(NMe₂)₄ binds at O–H and loses NMe₂ as HNMe₂; and in this step the grafted group loses NMe₂ as HNMe₂ to another O–H, changing the central atom M", "Core levels after a step on amorphous SiO₂ with 4.1 OH per nm²: first ZrL₄ binds at O–H and loses L as HL; and in this step the grafted group loses L as HL to another O–H, changing the ligand L", "Core levels after a step on amorphous SiO₂ with 4.1 OH per nm²: first a precursor of Zr binds at O–H and loses NMe₂ as HNMe₂; and in this step the grafted group loses NMe₂ as HNMe₂ to another O–H, changing the rest of the precursor", "Core levels after a step on amorphous SiO₂ with 4.1 OH per nm²: Zr(NMe₂)₄ loses one NMe₂ after another, the first as it arrives from the gas, changing the number of ligands already lost"], "slab": "The slab was cut from a glass that the learned potential PET-MAD-S 1.6 quenched from the melt, and that r²SCAN+rVV10 relaxed to zero stress. Its lower part is held, and the cut bonds there are capped with H or OH. That potential chose which silanols to condense, and annealed the top, and r²SCAN+rVV10 then chose among several forms. Here its cell has 60 O, 29 Si, 22 H, Zr, 4 C and 2 N in all, on 1.45 nm², which makes 0.69 of the added species per nm². This is one patch of 1.5 nm² of one glass, whose sites differ from each other and from other patches'. It has strained small rings, and hollows about 5 Å deep. The clean face is metastable, as a rearranged form of a slab of 101 atoms lies about 1.6 eV lower in r²SCAN+rVV10.", "definition": "A binding energy is the energy that takes one electron out of that atom's core shell, with the other electrons relaxed and the nuclei held, as in the main line of an X-ray photoelectron spectrum (XPS). It counts from the clean face's vacuum level, with the substrate's own lines held where they are on the clean face, as spectra are aligned in practice. A measured spectrum counts from the sample's Fermi level, and so lies several eV lower, so it's the distances between the lines here, the substrate's included, that compare with one. A shift is this line less the other, so that a positive one is a higher binding energy. Its initial-state part is the change in the depth of the shell's Kohn–Sham level without a hole, and its final-state part is the rest, which is negative where the hole is better screened. Satellites, multiplets and vibrations are left out.", "method": "Plane-wave PAW DFT in VASP 6.6.1, in r²SCAN, HSE06 and PBEsol, all on that one structure, with a cutoff of 450 eV, real-space projectors, Gaussian smearing of 0.05 eV, the Γ point, and the Coulomb kernel cut off across the vacuum. The PAW files are O, Si_GW, H, Zr_sv, C and N_GW. Each energy is the difference of two self-consistent total energies, with and without the hole (ΔSCF). The hole is spherical and has no spin, and the rest of the core is frozen. The runs have no spin. The electron leaves the slab. Our own classical correction turns the thin slab, with a hole in every cell, into a thick solid with one hole. It treats the hole as a charge in a layered dielectric (after Komsa and Pasquarello, Phys. Rev. Lett. 110, 095505, 2013), whose permittivity is the slab's own answer to a field in r²SCAN. With a hole the bands' fillings are held, with few or no empty bands, so VASP's warnings of too few bands and of their order are expected. The energy is minimised until a step gains under 3 meV, or for at most 16 steps (twice, if those still gain over 30), in PBEsol from the ground state's orbitals, and then in each other functional from the last one's. That aims at the state which grows out of the ground state, though where the hole pulls an empty level down, electrons can drift into it. Charges are Bader's, from critic2, and count the hole's own. They're only a rough guide to a shift, since a hole makes its atom's basin swell, and the border between two atoms of one element moves easily. So a species' gain of Bader electrons overstates what the hole draws from the slab, most of all where its atom is bonded to the surface. A bond here is a distance within about 0.4 Å of the sum of two covalent radii.", "scale": "The calculation gives only differences, so each functional is made to match one measured line of each element, which no shift depends on: Zr 3d5/2 at 178.8 eV from the Fermi level in zirconium (as given by the X-Ray Data Booklet), with HSE06 made to match r²SCAN on ZrCl4 gas instead; N 1s at 405.52 eV in NH3 gas (as given by Jana and Herbert, 2023); C 1s at 290.84 eV in CH4 gas (as given by Wang and Chong, 2025); O 1s at 539.9 eV in H2O gas (as given by Ozaki et al., 2016); Si 2p3/2 at 107.1 eV in SiH4 gas (our estimate from the 107.3 eV that Ozaki et al., 2016 give for Si 2p, which we take for the doublet's centre). ", "known_errors": "Our lab check was on OH, water and small molecules on oxides, half of them on TiO₂. r²SCAN missed 14 measured shifts between two lines of one element in one sample by 0.30 eV on average, or 11% of their mean size (HSE06 by 0.31 eV and PBEsol by 0.29 eV), and by 1.1 at most, and had the right sign in 14 of the 14 of 0.2 eV or more. It missed 4 distances between lines of unlike elements by 0.34 eV on average, or 0.16% (HSE06 by 0.26 eV and PBEsol by 0.53 eV), and by 0.5 at most. That met our own marks. It had no case like this one, with such a species on this sort of substrate, so these values' errors may be larger. A transition metal's own line in a compound is less sure: r²SCAN missed 6 measured shifts of Ti, Cr, Fe and Co between gases by 0.45 eV on average, or 18% (HSE06 by 0.30 eV). The scale of Zr is set in a metallic crystal, and carries over to other materials less well. On such scales r²SCAN's binding energies of gases were off from measurements by -0.1 to +0.1 eV for Sn, -1.2 to -0.3 eV for Ti, -1.1 to -0.3 eV for Cr, +0.3 to +0.4 eV for Fe and +0.2 to +0.9 eV for Co (at most 0.3%), and no other element was tested. A distance between such a line and another element's has that error too, and shifts between like compounds should be surer. On the molecules by which we chose the PAW files, r²SCAN's shifts differed on average from those of all-electron PySCF, whose whole core relaxes, by 0.05 eV for Zr (2%; 4 molecules; 0.05 eV in the final-state part alone), 0.04 eV for N (1%; 8 molecules; 0.02 eV in the final-state part alone), 0.05 eV for C (1%; 10 molecules; 0.03 eV in the final-state part alone), 0.03 eV for O (2%; 8 molecules; 0.05 eV in the final-state part alone) and 0.18 eV for Si (7%; 6 molecules; 0.11 eV in the final-state part alone). In tests on a few insulators and semiconductors, a line moved by 0.03 eV on average and 0.16 at most with the holes twice as far apart, at the same coverage (21 holes, in PBEsol); by 0.03 eV on average and 0.10 at most with a thicker slab (9 holes, in PBEsol); by 0.01 eV on average and 0.08 at most with a finer k-mesh (15 holes, in PBEsol); by 0.03 eV on average and 0.13 at most with a cutoff of 600 eV and exact projectors (9 holes, in r²SCAN). Between our thin slabs of one compound, the distance of the substrate's own lines from each other varies by up to about 0.4 eV (0.7 in SrTiO₃). No shift of a surface species from a free molecule was checked against measurements, and such a one also has the error of the face's vacuum level. The lines are for this coverage, and include the field of the species in the other cells. In three PBEsol tests outside metals, a quarter of the coverage moved a line by 0.14 to 0.37 eV, or 14 to 27% of the species' change to the vacuum level. A line also depends on its structure: bonds 0.02 Å shorter moved one molecule's Hf 4f by 0.22 eV.", "doubts_on_the_structure": ["Each line's atom is described by its bonds in the structure that was used."], "substrate": {"about": "Its own lines are of a hole on one atom near the clean slab's middle, which is only 5 Å under its outermost atoms, moved by their initial-state shifts to the mean of that element's atoms there.", "binding_energy_eV": {"Si 2p3/2": {"r²SCAN": 108.86, "HSE06": 108.91, "PBEsol": 108.59}, "O 1s": {"r²SCAN": 538.2, "HSE06": 538.17, "PBEsol": 538.16}}, "standard_deviation_of_those_atoms'_levels_in_r²SCAN_eV": {"Si": 0.18, "O": 0.16}, "electronic_permittivity_in_the_slab's_middle_in_r²SCAN": 2.3, "change_of_the_vacuum_level_from_the_clean_face's_in_r²SCAN_eV": -0.32}, "lines": [{"line": "Zr 3d5/2", "atom": "Zr1", "which_is": "Zr in C4H12N2Zr, bonded to 2 N, and to 2 O of the surface", "atoms_like_it_with_itself": 1, "bond_lengths_ang": {"N": [2.0, 2.01], "surface O": [2.03, 2.07]}, "height_over_the_clean_face's_outermost_heavy_atom_ang": 0.0, "binding_energy_eV": {"r²SCAN": 186.77, "HSE06": 186.78, "PBEsol": 186.45}, "shifts": [{"from": "free Zr(NMe2)4's Zr bonded to 4 N", "eV": {"r²SCAN": 1.55, "HSE06": 1.56, "PBEsol": 1.52}, "initial-state_part_in_r²SCAN_eV": 1.85, "final-state_part_in_r²SCAN_eV": -0.3}], "in_r²SCAN": {"bader_charge_without_and_with_the_hole_e": [2.44, 2.41], "species'_gain_of_bader_electrons_with_the_hole": 0.31, "correction_for_the_hole's_images_already_included_eV": 2.42}}, {"line": "N 1s", "atom": "N2", "which_is": "N in C4H12N2Zr, bonded to 2 C and Zr", "atoms_like_it_with_itself": 2, "bond_lengths_ang": {"C": [1.44, 1.45], "Zr": [2.01]}, "height_over_the_clean_face's_outermost_heavy_atom_ang": 2.0, "binding_energy_eV": {"r²SCAN": 403.44, "HSE06": 403.5, "PBEsol": 403.59}, "shifts": [{"from": "free Zr(NMe2)4's N bonded to 2 C and Zr", "eV": {"r²SCAN": 0.59, "HSE06": 0.62, "PBEsol": 0.58}, "initial-state_part_in_r²SCAN_eV": 1.1, "final-state_part_in_r²SCAN_eV": -0.51}], "in_r²SCAN": {"bader_charge_without_and_with_the_hole_e": [-1.29, -1.2], "species'_gain_of_bader_electrons_with_the_hole": 0.15, "range_of_the_like_atoms'_initial-state_shifts_from_this_one_eV": [0.0, 0.23], "correction_for_the_hole's_images_already_included_eV": 2.53}}, {"line": "C 1s", "atom": "C3", "which_is": "C in C4H12N2Zr, bonded to 3 H and N", "atoms_like_it_with_itself": 4, "bond_lengths_ang": {"H": [1.09, 1.1, 1.1], "N": [1.44]}, "height_over_the_clean_face's_outermost_heavy_atom_ang": 3.2, "binding_energy_eV": {"r²SCAN": 291.17, "HSE06": 291.19, "PBEsol": 291.13}, "shifts": [{"from": "free Zr(NMe2)4's C bonded to 3 H and N (the mean of 8 such atoms, at 290.89 eV in r²SCAN, which lie from 290.81 to 290.98)", "eV": {"r²SCAN": 0.28, "HSE06": 0.27, "PBEsol": 0.26}, "initial-state_part_in_r²SCAN_eV": 0.69, "final-state_part_in_r²SCAN_eV": -0.41}], "in_r²SCAN": {"bader_charge_without_and_with_the_hole_e": [0.42, -0.74], "species'_gain_of_bader_electrons_with_the_hole": 0.11, "range_of_the_like_atoms'_initial-state_shifts_from_this_one_eV": [-0.03, 0.28], "correction_for_the_hole's_images_already_included_eV": 2.65}}, {"line": "O 1s", "atom": "O4", "which_is": "surface O bonded to Si, and to Zr of the species", "atoms_like_it_with_itself": 2, "bond_lengths_ang": {"Si": [1.6], "species Zr": [2.03]}, "height_over_the_clean_face's_outermost_heavy_atom_ang": -0.4, "binding_energy_eV": {"r²SCAN": 536.71, "HSE06": 536.73, "PBEsol": 536.75}, "shifts": [{"from": "the substrate's own line", "eV": {"r²SCAN": -1.49, "HSE06": -1.44, "PBEsol": -1.41}, "initial-state_part_in_r²SCAN_eV": -0.86, "final-state_part_in_r²SCAN_eV": -0.63}], "in_r²SCAN": {"bader_charge_without_and_with_the_hole_e": [-1.48, -0.84], "range_of_the_like_atoms'_initial-state_shifts_from_this_one_eV": [0.0, 0.3], "correction_for_the_hole's_images_already_included_eV": 2.33}}], "agreement_of_the_functionals": {"shifts_whose_sign_they_agree_on": 4, "shifts_whose_sign_they_disagree_on": 0, "their_mean_span": "0.05 eV, or 5% of the shifts' mean size"}, "clean_face's_top_atoms'_binding_energies_in_r²SCAN_eV": ["O bonded to H and Si, 0.0 Å deep: 537.80", "O bonded to H and Si, 0.4 Å deep: 538.92", "O bonded to 2 Si, 2.8 Å deep: 538.15"], "structure": {"about": "In Å, with z along the outward normal. The atoms with lines are numbered, and the rest of the species and the slab's nearest atoms follow.", "cell_ang": [[12.048, 0.0, 0.0], [-0.184, 12.041, 0.0], [0.0, 0.0, 25.0]], "atoms": ["Zr1 0.00 0.00 0.00", "N2 -0.17 0.15 1.99", "C3 0.72 0.35 3.11", "O4 -0.79 -1.82 -0.44", "C 2.88 -1.08 -0.71", "N 1.97 -0.01 -0.34", "C 2.65 1.27 -0.17", "H 3.67 -1.20 0.05", "H 3.38 -0.86 -1.66", "H 2.34 -2.02 -0.80", "H 1.94 2.06 0.13", "H 3.42 1.21 0.61", "H 3.13 1.60 -1.10", "C -1.57 0.08 2.36", "H -2.21 -0.11 1.48", "H -1.77 -0.75 3.05", "H -1.92 1.01 2.82", "H 1.75 0.39 2.77", "H 0.49 1.28 3.64", "H 0.63 -0.47 3.84", "Si -1.66 -2.32 -1.69", "O -0.78 1.81 -0.64", "O -1.29 -1.24 -2.86", "H -2.72 1.73 -0.35", "O -3.25 -2.17 -1.40", "O -1.36 -3.86 -2.21", "O -10.05 -1.28 -4.02", "O -9.05 -3.64 -2.96", "O 1.78 1.38 -3.62", "H -4.49 0.57 -0.17", "O -4.73 -0.38 -0.06", "O 0.28 4.35 -0.80", "O 2.02 4.01 -2.61", "O -5.78 -2.41 -1.30", "O -3.65 1.94 -0.57", "Si -0.74 3.22 -1.43", "Si 1.24 2.93 -3.56", "Si -9.98 -2.92 -4.09", "Si -8.44 -4.98 -2.27", "O -7.25 -4.53 -1.29"]}, "run_times": ["the ground state of a slab in VASP, in PBEsol and then r²SCAN and then HSE06, with its answer to a field (118 atoms): 1,183 s on 16 vCPUs (AMD EPYC).", "a core hole of a slab in VASP, in PBEsol and then r²SCAN and then HSE06, 4 runs (118 atoms): 483 to 939 s each on 16 vCPUs (AMD EPYC)."]}